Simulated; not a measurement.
{"material": "amorphous Ti₀.₆Hf₀.₄O₂ on Si", "family": "amorphous insulators on silicon, germanium and other cubic channels", "design": {"channel": "Si", "host": "Ti", "guest": "Hf", "share": 0.4, "nitrogen": 0}, "what": "one periodic stack of amorphous Ti₀.₆Hf₀.₄O₂ and Si(001), with two interfaces", "formula": "Hf15Ti23O92Si88", "method": "A stack is periodic, with two abrupt interfaces on Si(001), and has no native oxide, interlayer, hydrogen or fixed charge. The insulator has just enough extra anions to take the electrons of the faces' cut bonds. The insulator was melted and quenched between the faces by the learned potential PET-MAD, with every mass set to 25 u, under restraints that keep the channel whole, its back bonds free of anions, the anions apart and the film unpolarised. Then r²SCAN relaxed it for up to about eight steps at one k-point, with the channel's inner planes held, and lined up the two sides by the potentials at their atoms. The insulator's edges are medians over 6 cells of the glass alone, which PET-MAD quenched and r²SCAN relaxed. They are from PBE0 with 1/ε∞ of exact exchange, in one snapshot of PET-MAD's zero-point and 300 K vibrations. The channel's edges are HSE06's at r²SCAN's lattice, with the valence edge raised as spin–orbit coupling raises r²SCAN's. The code is our DFT code, but for the channel's lattice and spin–orbit shift and the glass's ε∞, which are VASP's.", "check_against_measurements": {"summary": "This method failed its check, against internal photoemission from one group on 12 channels and photoemission from seven groups on silicon. Between channels, a change in the insulator's conduction edge over the channel's valence edge was 0.68 eV off (root mean square), where 0.5 was allowed and predicting no change gives 0.70. A change of insulator was 0.69 eV off for electrons, against 0.64, and 0.87 for holes, against 0.92. Without silica, both were about twice as far off as predicting no change. Against internal photoemission, the conduction edges of insulators other than silica lay 0.5 eV too low on silicon, on average, and 0.5 eV too high on germanium. Barriers for holes were 0.7 eV too high on average, and Al₂O₃'s and HfO₂'s on silicon 0.9 to 2.3 eV too high. Nine of the alloy channels weren't compared, SiGe among them. The channel's gap, which the barrier for electrons subtracts, is unchecked, as are the density, the permittivity and the bonds.", "properties": {}}, "caveats": ["The potential feels no long-range field, and it sets where the ions near the interface end up, and so the interface's dipole. Melting eight pairs again in r²SCAN moved their mean barriers by up to 0.7 eV, and the standard errors leave that out.", "A stack has a gap if r²SCAN gives it over 0.3 eV at its one k-point. The others are averaged in, and the mean is unsound if they are the majority.", "By our own rule, a cell is partly crystallised if its cations' strongest Bragg peak is over half a perfect crystal's. Glassy ones have 0.15 to 0.4 of it, and some lie between.", "The hybrid's gaps of these glasses can miss those of real films by about 2 eV either way. Silica's is 9.9 eV against a measured 8.9 (Afanas'ev and Stesmans, 2000)."], "against_photoemission": "This very pair wasn't compared. In the check's TiO₂ on Si, the barrier for holes is 1.13 eV above one group's measured value. This design may miss by another amount.", "this_stack": {"electron_barrier_ev": 0.525, "hole_barrier_ev": 3.272, "r2scan_gap_at_one_k_point_ev": 0.66}, "mean_of_all_stacks": {"electron_barrier_ev": 0.3, "hole_barrier_ev": 3.497, "percent_with_a_gap": 60.0}, "partly_crystallised": false, "strongest_bragg_peak_of_the_cations": 0.447, "mean_atom_of_the_channel_faces": {"bonds_to_insulator_anions": 2.0, "bonds_to_insulator_cations": 0.0, "bonds_along_the_face": 0.0, "share_with_under_four_bonds": 0.0}, "largest_force_left_ev_angstrom": 0.139, "quench_ps": 14.7, "structure_from_learned_potential": {"lattice_angstrom": [[10.88, 0.0, 0.0], [0.0, 10.88, 0.0], [0.0, 0.0, 30.838]], "sites_fractional": [["Si", 0.022, 0.02, 0.4454], ["Si", 0.2286, 0.2358, 0.4427], ["Si", 0.0227, 0.5309, 0.4424], ["Si", 0.233, 0.736, 0.4446], ["Si", 0.5225, 0.0272, 0.4377], ["Si", 0.729, 0.2321, 0.4393], ["Si", 0.5238, 0.5335, 0.4412], ["Si", 0.7345, 0.736, 0.4399], ["Si", 0.1245, 0.3807, 0.3992], ["Si", 0.3749, 0.1339, 0.3974], ["Si", 0.127, 0.8783, 0.3997], ["Si", 0.3762, 0.6335, 0.3982], ["Si", 0.6276, 0.3839, 0.3978], ["Si", 0.8788, 0.1246, 0.399], ["Si", 0.6285, 0.8796, 0.3961], ["Si", 0.8778, 0.6284, 0.3971], ["Si", 0.0007, 0.253, 0.3543], ["Si", 0.2519, 0.0016, 0.3541], ["Si", 0.002, 0.7558, 0.3537], ["Si", 0.2536, 0.5015, 0.3543], ["Si", 0.5009, 0.2573, 0.3534], ["Si", 0.7558, 0.0019, 0.3529], ["Si", 0.5008, 0.754, 0.3529], ["Si", 0.7542, 0.502, 0.3528], ["Si", 0.125, 0.125, 0.3087], ["Si", 0.375, 0.375, 0.3087], ["Si", 0.125, 0.625, 0.3087], ["Si", 0.375, 0.875, 0.3087], ["Si", 0.625, 0.125, 0.3087], ["Si", 0.875, 0.375, 0.3087], ["Si", 0.625, 0.625, 0.3087], ["Si", 0.875, 0.875, 0.3087], ["Si", 0.0, 0.0, 0.2646], ["Si", 0.25, 0.25, 0.2646], ["Si", 0.0, 0.5, 0.2646], ["Si", 0.25, 0.75, 0.2646], ["Si", 0.5, 0.0, 0.2646], ["Si", 0.75, 0.25, 0.2646], ["Si", 0.5, 0.5, 0.2646], ["Si", 0.75, 0.75, 0.2646], ["Si", 0.125, 0.375, 0.2205], ["Si", 0.375, 0.125, 0.2205], ["Si", 0.125, 0.875, 0.2205], ["Si", 0.375, 0.625, 0.2205], ["Si", 0.625, 0.375, 0.2205], ["Si", 0.875, 0.125, 0.2205], ["Si", 0.625, 0.875, 0.2205], ["Si", 0.875, 0.625, 0.2205], ["Si", 0.0, 0.25, 0.1764], ["Si", 0.25, 0.0, 0.1764], ["Si", 0.0, 0.75, 0.1764], ["Si", 0.25, 0.5, 0.1764], ["Si", 0.5, 0.25, 0.1764], ["Si", 0.75, 0.0, 0.1764], ["Si", 0.5, 0.75, 0.1764], ["Si", 0.75, 0.5, 0.1764], ["Si", 0.125, 0.125, 0.1323], ["Si", 0.375, 0.375, 0.1323], ["Si", 0.125, 0.625, 0.1323], ["Si", 0.375, 0.875, 0.1323], ["Si", 0.625, 0.125, 0.1323], ["Si", 0.875, 0.375, 0.1323], ["Si", 0.625, 0.625, 0.1323], ["Si", 0.875, 0.875, 0.1323], ["Si", 0.9978, 0.9955, 0.0879], ["Si", 0.2516, 0.2516, 0.0888], ["Si", 0.9933, 0.4967, 0.087], ["Si", 0.2528, 0.7431, 0.0891], ["Si", 0.5016, 0.0025, 0.0893], ["Si", 0.7593, 0.2427, 0.0866], ["Si", 0.5028, 0.498, 0.085], ["Si", 0.7453, 0.7528, 0.0863], ["Si", 0.1161, 0.3606, 0.0445], ["Si", 0.3814, 0.1297, 0.0455], ["Si", 0.1201, 0.8616, 0.047], ["Si", 0.3687, 0.6212, 0.0406], ["Si", 0.6353, 0.3666, 0.0429], ["Si", 0.8794, 0.1118, 0.0388], ["Si", 0.6174, 0.8808, 0.0421], ["Si", 0.8618, 0.6197, 0.0422], ["Si", 0.0471, 0.1935, 0.9973], ["Si", 0.2529, 0.9916, 0.0106], ["Si", 0.0153, 0.7165, 0.0018], ["Si", 0.2143, 0.5059, 0.0016], ["Si", 0.5255, 0.2301, 0.9981], ["Si", 0.7257, 0.0151, 0.9935], ["Si", 0.4559, 0.7901, 0.0013], ["Si", 0.7504, 0.487, 0.9927], ["Hf", 0.3345, 0.3611, 0.9088], ["O", 0.0548, 0.5201, 0.6107], ["Ti", 0.5738, 0.6384, 0.915], ["O", 0.1566, 0.0899, 0.9868], ["Hf", 0.7501, 0.1898, 0.6789], ["O", 0.4314, 0.5243, 0.9047], ["O", 0.9429, 0.4822, 0.8647], ["O", 0.6612, 0.589, 0.5551], ["O", 0.1036, 0.0045, 0.857], ["O", 0.4798, 0.7334, 0.8752], ["O", 0.3397, 0.0847, 0.6349], ["Ti", 0.5612, 0.8607, 0.8375], ["O", 0.025, 0.2505, 0.5233], ["Ti", 0.6559, 0.7308, 0.5295], ["O", 0.5889, 0.3063, 0.7143], ["O", 0.1298, 0.6296, 0.4555], ["O", 0.6558, 0.2867, 0.6312], ["O", 0.4025, 0.0436, 0.7271], ["Ti", 0.9803, 0.099, 0.6243], ["O", 0.6371, 0.5101, 0.9575], ["O", 0.9504, 0.7669, 0.9577], ["Ti", 0.0338, 0.9662, 0.7092], ["O", 0.3641, 0.3026, 0.7376], ["O", 0.0122, 0.7605, 0.5567], ["Ti", 0.1005, 0.8375, 0.8468], ["O", 0.6981, 0.9229, 0.8108], ["Hf", 0.7242, 0.9139, 0.7479], ["O", 0.4799, 0.302, 0.9538], ["O", 0.0421, 0.2695, 0.8649], ["O", 0.3608, 0.7394, 0.7347], ["O", 0.6239, 0.123, 0.9823], ["O", 0.8998, 0.894, 0.7369], ["O", 0.5281, 0.1697, 0.7985], ["O", 0.8957, 0.0641, 0.6778], ["O", 0.7754, 0.9543, 0.9481], ["O", 0.7438, 0.2768, 0.9039], ["O", 0.565, 0.5352, 0.6526], ["O", 0.1283, 0.1265, 0.4547], ["O", 0.4608, 0.4718, 0.4829], ["Hf", 0.2768, 0.9009, 0.6398], ["O", 0.5288, 0.3529, 0.5664], ["O", 0.631, 0.6903, 0.8105], ["O", 0.6287, 0.7648, 0.7267], ["O", 0.0779, 0.4849, 0.7791], ["Ti", 0.2257, 0.6791, 0.7035], ["O", 0.6618, 0.0763, 0.7258], ["O", 0.1593, 0.8316, 0.794], ["O", 0.5271, 0.7361, 0.9592], ["O", 0.9227, 0.0091, 0.5793], ["Ti", 0.6787, 0.6441, 0.68], ["O", 0.4549, 0.8584, 0.794], ["O", 0.2535, 0.8326, 0.5797], ["Hf", 0.7794, 0.5964, 0.8355], ["O", 0.6249, 0.1302, 0.4521], ["O", 0.2025, 0.8691, 0.7025], ["O", 0.2294, 0.4619, 0.8634], ["O", 0.9381, 0.8214, 0.8693], ["Ti", 0.9, 0.3553, 0.5184], ["O", 0.4626, 0.9672, 0.4795], ["O", 0.745, 0.8444, 0.5631], ["O", 0.656, 0.502, 0.8766], ["O", 0.7955, 0.567, 0.7232], ["Ti", 0.7145, 0.4232, 0.7442], ["Hf", 0.3747, 0.4076, 0.5342], ["Hf", 0.6752, 0.4505, 0.599], ["Hf", 0.3669, 0.9103, 0.5305], ["O", 0.5088, 0.0008, 0.8683], ["O", 0.279, 0.5093, 0.7089], ["O", 0.9074, 0.6568, 0.795], ["Ti", 0.847, 0.8244, 0.9172], ["O", 0.9073, 0.2649, 0.6391], ["O", 0.6953, 0.7675, 0.6449], ["Ti", 0.2497, 0.2229, 0.6349], ["O", 0.5147, 0.7974, 0.5507], ["O", 0.0963, 0.9917, 0.6479], ["O", 0.9688, 0.9615, 0.4899], ["O", 0.2245, 0.6992, 0.6448], ["O", 0.4015, 0.3123, 0.6457], ["O", 0.2449, 0.4241, 0.959], ["O", 0.6325, 0.0644, 0.6356], ["O", 0.285, 0.7891, 0.4894], ["Ti", 0.6096, 0.3688, 0.9073], ["Hf", 0.5065, 0.1872, 0.6055], ["O", 0.9603, 0.4861, 0.4871], ["O", 0.4921, 0.2942, 0.8725], ["Ti", 0.5036, 0.679, 0.7676], ["Hf", 0.155, 0.6579, 0.5838], ["Ti", 0.91, 0.8797, 0.5402], ["O", 0.8282, 0.396, 0.5682], ["O", 0.8015, 0.5222, 0.6435], ["Hf", 0.4493, 0.4261, 0.6949], ["O", 0.7517, 0.4453, 0.7994], ["O", 0.1646, 0.2539, 0.6832], ["Hf", 0.2901, 0.9275, 0.7598], ["O", 0.2115, 0.7296, 0.8719], ["O", 0.2736, 0.5437, 0.5554], ["O", 0.3888, 0.606, 0.8071], ["O", 0.4504, 0.858, 0.6423], ["O", 0.2693, 0.2889, 0.4916], ["O", 0.1139, 0.1871, 0.5984], ["O", 0.8639, 0.4393, 0.963], ["Ti", 0.1771, 0.1883, 0.5395], ["O", 0.3506, 0.894, 0.9862], ["O", 0.1552, 0.2786, 0.7957], ["O", 0.3049, 0.0695, 0.8119], ["Ti", 0.4382, 0.1347, 0.8466], ["Ti", 0.1666, 0.148, 0.8391], ["Ti", 0.0856, 0.414, 0.8349], ["Hf", 0.9122, 0.3419, 0.9103], ["Ti", 0.3408, 0.6263, 0.8612], ["O", 0.7283, 0.7157, 0.8961], ["Ti", 0.4941, 0.1713, 0.7423], ["O", 0.0191, 0.4488, 0.7002], ["O", 0.783, 0.2874, 0.4838], ["O", 0.6214, 0.6431, 0.4607], ["Ti", 0.9629, 0.582, 0.7463], ["O", 0.0654, 0.6857, 0.7204], ["O", 0.2323, 0.0407, 0.5308], ["Hf", 0.5955, 0.9002, 0.6083], ["O", 0.005, 0.236, 0.95], ["O", 0.4901, 0.0315, 0.569], ["O", 0.5538, 0.5354, 0.738], ["O", 0.785, 0.7815, 0.487], ["Hf", 0.177, 0.3604, 0.7352], ["O", 0.1215, 0.0431, 0.7474], ["O", 0.8162, 0.3085, 0.7236], ["O", 0.2828, 0.1978, 0.8799], ["Ti", 0.9491, 0.4348, 0.6455], ["O", 0.1183, 0.615, 0.987], ["O", 0.3107, 0.2615, 0.5719]]}, "structure_after_r2scan": {"lattice_angstrom": [[10.88, 0.0, 0.0], [0.0, 10.88, 0.0], [0.0, 0.0, 30.838]], "sites_fractional": [["Si", 0.0205, 0.02, 0.4444], ["Si", 0.226, 0.2349, 0.4415], ["Si", 0.0215, 0.5306, 0.4413], ["Si", 0.2311, 0.735, 0.443], ["Si", 0.5215, 0.0267, 0.4371], ["Si", 0.7263, 0.2312, 0.4385], ["Si", 0.5226, 0.5346, 0.4407], ["Si", 0.734, 0.7374, 0.4395], ["Si", 0.123, 0.3804, 0.3987], ["Si", 0.3739, 0.1332, 0.3973], ["Si", 0.1256, 0.8785, 0.3994], ["Si", 0.3755, 0.6333, 0.3978], ["Si", 0.6264, 0.3842, 0.398], ["Si", 0.8771, 0.125, 0.399], ["Si", 0.6278, 0.8799, 0.396], ["Si", 0.8762, 0.6286, 0.397], ["Si", 0.9998, 0.252, 0.3538], ["Si", 0.2512, 0.0013, 0.3537], ["Si", 0.0015, 0.7553, 0.3533], ["Si", 0.2531, 0.5011, 0.3538], ["Si", 0.5004, 0.2569, 0.3532], ["Si", 0.7553, 0.0018, 0.3525], ["Si", 0.501, 0.7536, 0.3526], ["Si", 0.7532, 0.5014, 0.3526], ["Si", 0.125, 0.125, 0.3087], ["Si", 0.375, 0.375, 0.3087], ["Si", 0.125, 0.625, 0.3087], ["Si", 0.375, 0.875, 0.3087], ["Si", 0.625, 0.125, 0.3087], ["Si", 0.875, 0.375, 0.3087], ["Si", 0.625, 0.625, 0.3087], ["Si", 0.875, 0.875, 0.3087], ["Si", 0.0, 0.0, 0.2646], ["Si", 0.25, 0.25, 0.2646], ["Si", 0.0, 0.5, 0.2646], ["Si", 0.25, 0.75, 0.2646], ["Si", 0.5, 0.0, 0.2646], ["Si", 0.75, 0.25, 0.2646], ["Si", 0.5, 0.5, 0.2646], ["Si", 0.75, 0.75, 0.2646], ["Si", 0.125, 0.375, 0.2205], ["Si", 0.375, 0.125, 0.2205], ["Si", 0.125, 0.875, 0.2205], ["Si", 0.375, 0.625, 0.2205], ["Si", 0.625, 0.375, 0.2205], ["Si", 0.875, 0.125, 0.2205], ["Si", 0.625, 0.875, 0.2205], ["Si", 0.875, 0.625, 0.2205], ["Si", 0.0, 0.25, 0.1764], ["Si", 0.25, 0.0, 0.1764], ["Si", 0.0, 0.75, 0.1764], ["Si", 0.25, 0.5, 0.1764], ["Si", 0.5, 0.25, 0.1764], ["Si", 0.75, 0.0, 0.1764], ["Si", 0.5, 0.75, 0.1764], ["Si", 0.75, 0.5, 0.1764], ["Si", 0.125, 0.125, 0.1323], ["Si", 0.375, 0.375, 0.1323], ["Si", 0.125, 0.625, 0.1323], ["Si", 0.375, 0.875, 0.1323], ["Si", 0.625, 0.125, 0.1323], ["Si", 0.875, 0.375, 0.1323], ["Si", 0.625, 0.625, 0.1323], ["Si", 0.875, 0.875, 0.1323], ["Si", 0.9985, 0.9947, 0.0881], ["Si", 0.2523, 0.2511, 0.0889], ["Si", 0.9941, 0.4955, 0.0871], ["Si", 0.253, 0.7428, 0.0891], ["Si", 0.5019, 0.003, 0.0893], ["Si", 0.7599, 0.2425, 0.0867], ["Si", 0.5037, 0.4985, 0.0852], ["Si", 0.7457, 0.7526, 0.0868], ["Si", 0.1173, 0.36, 0.0445], ["Si", 0.3819, 0.1306, 0.0453], ["Si", 0.1211, 0.862, 0.047], ["Si", 0.3703, 0.621, 0.0406], ["Si", 0.6364, 0.3673, 0.0429], ["Si", 0.8802, 0.1113, 0.0389], ["Si", 0.618, 0.8802, 0.0425], ["Si", 0.8629, 0.6207, 0.0426], ["Si", 0.0482, 0.1929, 0.9979], ["Si", 0.2541, 0.9916, 0.0108], ["Si", 0.0175, 0.7158, 0.0027], ["Si", 0.2161, 0.5062, 0.0025], ["Si", 0.5275, 0.2299, 0.9987], ["Si", 0.7254, 0.0145, 0.9946], ["Si", 0.4565, 0.791, 0.0019], ["Si", 0.7525, 0.4888, 0.9937], ["Hf", 0.3378, 0.3676, 0.9091], ["O", 0.051, 0.5208, 0.6105], ["Ti", 0.5768, 0.6398, 0.9159], ["O", 0.1571, 0.0892, 0.9866], ["Hf", 0.7449, 0.1889, 0.677], ["O", 0.4313, 0.5307, 0.9054], ["O", 0.9415, 0.4842, 0.8636], ["O", 0.6553, 0.5903, 0.5549], ["O", 0.1106, 0.012, 0.8611], ["O", 0.4836, 0.7367, 0.8751], ["O", 0.334, 0.0837, 0.6332], ["Ti", 0.5593, 0.8628, 0.8361], ["O", 0.0201, 0.2496, 0.5222], ["Ti", 0.6505, 0.7311, 0.5284], ["O", 0.5821, 0.3064, 0.7121], ["O", 0.1288, 0.6285, 0.4549], ["O", 0.6523, 0.2862, 0.6297], ["O", 0.3965, 0.044, 0.7264], ["Ti", 0.9754, 0.0963, 0.6224], ["O", 0.6404, 0.5138, 0.9578], ["O", 0.9523, 0.7655, 0.958], ["Ti", 0.0283, 0.965, 0.7077], ["O", 0.3584, 0.3033, 0.736], ["O", 0.0069, 0.759, 0.5555], ["Ti", 0.1055, 0.8467, 0.8507], ["O", 0.6952, 0.9209, 0.8082], ["Hf", 0.7175, 0.9129, 0.7455], ["O", 0.4827, 0.3028, 0.9539], ["O", 0.0462, 0.2752, 0.8655], ["O", 0.3542, 0.7398, 0.735], ["O", 0.6252, 0.1231, 0.9822], ["O", 0.8925, 0.8928, 0.7342], ["O", 0.526, 0.177, 0.7964], ["O", 0.8897, 0.0626, 0.6756], ["O", 0.7755, 0.9521, 0.949], ["O", 0.7494, 0.2755, 0.9048], ["O", 0.5602, 0.5348, 0.6518], ["O", 0.1267, 0.1263, 0.455], ["O", 0.4588, 0.4763, 0.4832], ["Hf", 0.2728, 0.8998, 0.6388], ["O", 0.524, 0.3527, 0.5651], ["O", 0.6262, 0.6878, 0.81], ["O", 0.6226, 0.7617, 0.726], ["O", 0.0736, 0.4871, 0.7784], ["Ti", 0.219, 0.6805, 0.7032], ["O", 0.6562, 0.0761, 0.7241], ["O", 0.158, 0.8385, 0.7968], ["O", 0.5295, 0.738, 0.9595], ["O", 0.9181, 0.0057, 0.5779], ["Ti", 0.675, 0.643, 0.6782], ["O", 0.4516, 0.8599, 0.793], ["O", 0.2505, 0.831, 0.5793], ["Hf", 0.7748, 0.5935, 0.8356], ["O", 0.6229, 0.1296, 0.4525], ["O", 0.199, 0.8695, 0.7022], ["O", 0.2293, 0.4684, 0.8639], ["O", 0.9423, 0.8299, 0.8702], ["Ti", 0.8968, 0.3563, 0.5171], ["O", 0.4624, 0.9651, 0.4792], ["O", 0.7387, 0.8434, 0.5625], ["O", 0.6555, 0.5001, 0.8772], ["O", 0.7887, 0.565, 0.7224], ["Ti", 0.7076, 0.4214, 0.7435], ["Hf", 0.3695, 0.408, 0.5327], ["Hf", 0.6717, 0.4491, 0.597], ["Hf", 0.3633, 0.908, 0.5287], ["O", 0.5084, 0.0054, 0.8657], ["O", 0.2726, 0.5099, 0.7076], ["O", 0.899, 0.6564, 0.7939], ["Ti", 0.8495, 0.8251, 0.9181], ["O", 0.9034, 0.264, 0.6381], ["O", 0.6919, 0.7691, 0.6445], ["Ti", 0.2445, 0.2224, 0.6333], ["O", 0.5095, 0.796, 0.5505], ["O", 0.092, 0.9911, 0.647], ["O", 0.968, 0.9601, 0.4893], ["O", 0.216, 0.7, 0.6445], ["O", 0.3973, 0.311, 0.6447], ["O", 0.2484, 0.4251, 0.9594], ["O", 0.6261, 0.0644, 0.6351], ["O", 0.2828, 0.7877, 0.4883], ["Ti", 0.6143, 0.3653, 0.9083], ["Hf", 0.5024, 0.1877, 0.6038], ["O", 0.9589, 0.4865, 0.4865], ["O", 0.4963, 0.2964, 0.8726], ["Ti", 0.4992, 0.678, 0.7673], ["Hf", 0.151, 0.6588, 0.5826], ["Ti", 0.9043, 0.8765, 0.5377], ["O", 0.8252, 0.3964, 0.5675], ["O", 0.7965, 0.5209, 0.6424], ["Hf", 0.4431, 0.427, 0.6935], ["O", 0.7475, 0.4437, 0.7984], ["O", 0.1597, 0.2555, 0.6817], ["Hf", 0.2856, 0.9278, 0.7596], ["O", 0.2174, 0.74, 0.8756], ["O", 0.2695, 0.5438, 0.5553], ["O", 0.3845, 0.6101, 0.8081], ["O", 0.4462, 0.8573, 0.6413], ["O", 0.267, 0.2891, 0.4907], ["O", 0.1092, 0.185, 0.5969], ["O", 0.8658, 0.4439, 0.9628], ["Ti", 0.1733, 0.1878, 0.5376], ["O", 0.3517, 0.894, 0.986], ["O", 0.1532, 0.2827, 0.7953], ["O", 0.3039, 0.0743, 0.8112], ["Ti", 0.4387, 0.1407, 0.845], ["Ti", 0.1686, 0.154, 0.8397], ["Ti", 0.0866, 0.4185, 0.8349], ["Hf", 0.9153, 0.3454, 0.9115], ["Ti", 0.3422, 0.6331, 0.8627], ["O", 0.7329, 0.7139, 0.8959], ["Ti", 0.4886, 0.1729, 0.7404], ["O", 0.0121, 0.4485, 0.6993], ["O", 0.7792, 0.2886, 0.4833], ["O", 0.6197, 0.6456, 0.4605], ["Ti", 0.9568, 0.5814, 0.7459], ["O", 0.0596, 0.6868, 0.7205], ["O", 0.2312, 0.0407, 0.5304], ["Hf", 0.5904, 0.9013, 0.6067], ["O", 0.0061, 0.2376, 0.9504], ["O", 0.4871, 0.0313, 0.5683], ["O", 0.5451, 0.5328, 0.7381], ["O", 0.7836, 0.7834, 0.4872], ["Hf", 0.1711, 0.3614, 0.7338], ["O", 0.1146, 0.0426, 0.746], ["O", 0.8088, 0.3071, 0.7227], ["O", 0.2872, 0.205, 0.8786], ["Ti", 0.9443, 0.4337, 0.6442], ["O", 0.1197, 0.6144, 0.9872], ["O", 0.3038, 0.2636, 0.5712]]}, "definitions": "The barrier for holes is the channel's valence edge less the insulator's, and that for electrons is the insulator's conduction edge less the channel's. By our own rule, the glass's valence edge passes over one filled level for every 20 anions, which in oxides usually puts it 0.2 to 0.7 eV under the highest, and with nitrogen can put it further. Its conduction edge passes over up to as many empty levels that are spread over fewer than ten atoms.", "run_times": ["r²SCAN and HSE06 on the channel's crystal in our DFT code (8 atoms): 26 s on 16 vCPUs (Intel Xeon).", "melt, quench and vibrations of the glass with PET-MAD, 6 runs (105 atoms): 894 to 1,101 s each on 4 vCPUs (Intel Xeon).", "r²SCAN relaxation of the glass in our DFT code, 6 runs (105 atoms): 194 to 494 s each on 16 vCPUs (AMD EPYC).", "levels of the glass in our DFT code, once with HSE06 and twice with dielectric-dependent PBE0, 6 runs (105 atoms): 345 to 821 s each on 16 vCPUs (AMD EPYC, Intel Xeon).", "melt and quench of the insulator on the channel with PET-MAD, 10 runs (218 atoms): 534 to 1,273 s each on 16 vCPUs (AMD EPYC, Intel Xeon).", "r²SCAN relaxation of the stack in our DFT code, 10 runs (218 atoms): 146 to 523 s each on 16 vCPUs (AMD EPYC, Intel Xeon)."]}